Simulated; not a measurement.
{"formula": "Ag2(SO4)F", "space_group": "C2", "property": "orbital make-up of the electronic states", "method": {"name": "r²SCAN+rVV10, with Löwdin's projections of the states", "program": "our DFT code", "known_error": "In our tests on 61 crystals, our DFT code and VASP agreed within 0.05 eV on a centre and 1 point on a share nine times in ten, but another choice of orbitals often changes a share by 10 to 60% of itself, and typically moves a centre by 0.1 eV, or by 0.3 for an early metal's d and 0.7 for a metal's p."}, "notes": ["Our DFT code projects the states on free atoms' orbitals, made orthogonal by Löwdin's method, and our own script averages over energy, so counts and shares are approximate.", "A shell's centre is the mean energy of the middle 80% of its filled states, over all its element's atoms, and its marks are the means around their 10% and 90% points. Its count includes its share of the bonds, so a formally empty shell has one too.", "What a shell has below the lowest energy that is counted, as in the 2s bands of N, O and F, is left out, so its count can be short.", "Energies are from the Fermi level, and states are counted down to −12 eV. A shell may have gaps between its marks, so its centre is a mean and needn't be a level. Weight in a distant band can pull a mark far out, and the centre too.", "Densities of states are of both spins, and are converged to about 5%, except beside narrow peaks and in dips. Those at the Fermi level are averaged over about 0.1 eV, so beside a steep edge they take in its tail.", "The rest of the states lies in shells that aren't named, such as most elements' outer s, or in no orbital, as between the atoms. Most metals' empty p shells aren't projected on, so their neighbours' counts and shares take in part of that weight."], "caution": "The crystal's structure or ground state is in some doubt; see the notes after the results.", "values": {"filled_shells": {"Ag 4d": {"electrons_per_atom": 9.7, "centre_eV": -2.29, "lower_mark_eV": -4.3, "upper_mark_eV": -1.0}, "S 3p": {"electrons_per_atom": 1.2, "centre_eV": -7.41, "lower_mark_eV": -8.0, "upper_mark_eV": -4.3}, "O 2p": {"electrons_per_atom": 4.9, "centre_eV": -4.32, "lower_mark_eV": -8.1, "upper_mark_eV": -1.2}, "F 2p": {"electrons_per_atom": 5.7, "centre_eV": -3.13, "lower_mark_eV": -5.2, "upper_mark_eV": -1.2}}, "states_at_the_fermi_level_per_eV_per_atom": 0.63, "mean_states_per_eV_per_atom_in_ranges_from_the_fermi_level": {"−1.5 to 0 eV": 0.69, "−0.3 to 0 eV": 0.41, "0 to 0.3 eV": 0.37, "0 to 1.5 eV": 0.083}, "shares_at_the_fermi_level_percent": {"Ag 4d": 53, "O 2p": 28, "F 2p": 14, "the rest": 4}, "states_at_the_fermi_level_per_eV_per_atom_of_its_element": {"Ag 4d": 1.34, "S 3p": 0.016, "O 2p": 0.36, "F 2p": 0.69}}, "structure": {"cell": {"a": 7.3, "b": 5.873, "c": 4.993, "beta": 111.18}, "sites": [["Ag", "4c", 0.1808, 0, 0.2705], ["S", "2a", 0, 0.5028, 0], ["O", "4c", 0.0518, 0.3619, 0.2619], ["O", "4c", 0.1697, 0.6518, 0.0149], ["F", "2b", 0, 0.894, 0.5]], "relaxed_in": "r²SCAN+rVV10", "starting_structure": "a calculated one from the Alexandria database"}, "ground_state": {"method": "r²SCAN+rVV10", "program": "our DFT code", "energy_above_hull_meV_per_atom": 32, "magnetic_order": "none"}, "notes_on_the_results": {"notes": ["Within 1.5 eV of the Fermi level the density of states, per eV and atom and averaged over about 0.1 eV, is highest (1.49) at −1.35 eV. Within 1.5 eV of the Fermi level it is lowest (0.000) at the upper end of that range.", "The remaining notes are on the crystal's structure and ground state.", "The crystal's relaxation began in space group I222 with 8 atoms in the primitive cell, and didn't keep that symmetry.", "By the formula's charges, there are holes on its Ag or its anions, which r²SCAN+rVV10 may spread too far. So the real crystal may have moments or a gap, as most other salts with such holes do in our calculations."]}, "run_times": {"this_property": ["Our DFT code, r²SCAN+rVV10 single point with density of states (16 atoms, 294 k-points, 1,690-point k-mesh for the density of states): 97 s on 16 vCPUs (AMD EPYC)."]}}